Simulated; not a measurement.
{"formula": "CaLa2P", "space_group": "R-3m", "property": "relaxed structure and formation energy", "method": {"name": "r²SCAN+rVV10", "program": "dft", "known_error": "On compounds with a large volume per atom in our tests, it missed measured formation enthalpies by 0.06 eV per atom and volumes by 1.7% on average. Its competing phases and elements may have used any of our builds. Put on one zero, their energies agreed within 0.13 meV per atom in nine of ten, but about one magnetic run in fifty ended in another state."}, "notes": ["A learned potential took the relaxation's first steps, and DFT finished it. No distortion of lower symmetry was looked for, except any that an order of spins or orbitals brings, so the crystal may be unstable against one.", "The hull is built from a list of measured and predicted phases of these elements, in the same method. Most of those were relaxed by a learned potential and then loosely by DFT, which in a few left the potential's cell as it was.", "The states at the Fermi level are averaged over about 0.1 eV.", "Our list of phases has no other structure of this formula, so none was compared."], "caution": "Some of these results are doubtful; see the notes after them.", "values": {"formation_energy_eV_per_atom": -0.854, "energy_above_hull_meV_per_atom": 61, "cohesive_energy_eV_per_atom": 4.41, "band_gap_eV": 0.0, "states_at_fermi_level_per_eV_per_atom": 0.39, "unenhanced_sommerfeld_coefficient_mJ_per_K2_per_mol_of_atoms": 0.93, "density_g_per_cm3": 3.99, "volume_Å3_per_atom": 36.27, "magnetic_order": "antiferromagnetic", "kind_of_order_is_decided_in_this_method": true, "net_moment_μB_per_formula_unit": 0.0, "dimensions_of_bonding": 3, "is_polar": false, "nearest_neighbours_Å": {"La–P": 2.91, "Ca–La": 4.02}, "neighbours": {"Ca": "6 La at 4.02 Å and 6 Ca at 4.13 Å [cuboctahedron]", "La": "3 P at 2.91 Å and 3 Ca at 4.02 Å", "P": "6 La at 2.91 Å [PLa₆ octahedron]"}, "lowest_mixture_of_other_formulas": [{"formula": "La6P5", "space_group": "C2/m", "share_of_atoms": 0.55, "formation_energy_eV_per_atom": -1.663, "structure_is_from": "Alexandria"}, {"formula": "Ca", "share_of_atoms": 0.25}, {"formula": "La", "share_of_atoms": 0.2}], "energy_above_that_mixture_meV_per_atom": 61}, "structure": {"cell": {"a": 4.126, "c": 29.518}, "sites": [["Ca", "3a", 0, 0, 0], ["La", "6c", 0, 0, 0.2236], ["P", "3b", 0, 0, 0.5]], "relaxed_in": "r²SCAN+rVV10", "before_relaxation": {"source": "a calculated one from the Alexandria database", "space_group": "R-3m", "cell": {"a": 4.086, "c": 30.55}, "sites": [["Ca", "3a", 0, 0, 0], ["La", "6c", 0, 0, 0.2214], ["P", "3b", 0, 0, 0.5]]}}, "notes_on_the_results": {"notes": ["Through its 3 P, La shares edges with 3 La, and corners with 9 La (La–P–La 90 to 180°). That count leaves out Ca.", "The formation energy is relative to fcc Ca, double hcp La and black P (measured enthalpies usually start from red P or else from white P, which lies higher).", "Only some starts reach its moments, and DFT often gives such a metal moments that the real one lacks, so this one's may not be real."]}, "run_times": {"relaxation_and_ground_state": ["The learned potential PET-MAD, first guess at the structure, which DFT may not use (4 atoms): 12 s on 4 vCPUs (AMD EPYC).", "r²SCAN+rVV10 single point, 5 runs (4 atoms): from 10 s (392 k-points, light settings) to 1.7 min (392 k-points, spin-polarised, light settings) on 4 vCPUs (Intel Xeon), summing to 2.8 min.", "r²SCAN+rVV10 single point, 6 runs (8 atoms, 196 k-points, spin-polarised, light settings): 11 to 33 s each on 16 vCPUs, summing to 1.9 min.", "r²SCAN+rVV10 relaxation, 5 runs: from 10 s (8 atoms, 361 k-points, spin-polarised, 3 steps) to 58 s (4 atoms, 2,000 k-points, spin-polarised, 5 steps) on 16 vCPUs, summing to 1.8 min.", "r²SCAN+rVV10 relaxation (4 atoms, 338 k-points, 6 steps): 18 s on 4 vCPUs (Intel Xeon).", "r²SCAN+rVV10 single point with band energies (8 atoms, 361 k-points, bands at 111 k-points, spin-polarised): 36 s on 16 vCPUs (Intel Xeon).", "Together these used 83 vCPU-minutes."]}}